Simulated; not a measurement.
{"formula": "Li3Pd4Ga2", "space_group": "P-3m1", "property": "plasma frequency and Fermi velocity", "method": {"name": "r²SCAN", "program": "The DFT code and BoltzTraP2 26.3.1", "known_error": "In our tests on 28 metals, its plasma frequencies missed the measured ones by 13% in the median and were mostly too high, most of all in the magnets Fe and FeSn, at 1.7 and 2.6 times the measured."}, "notes": ["BoltzTraP2 interpolated the bands from 1429 irreducible k-points. The sums over the Fermi surface are at 300 K, without spin–orbit coupling. The plasma frequency is Drude's, unscreened. All electrons are taken to have one mean free path λ, which isn't calculated. Correlations that make electrons heavier are left out."], "values": {"plasma_frequency_eV": 6.08, "rms_fermi_velocity_1e5_m_per_s": 8.85, "resistivity_times_mean_free_path_1e-16_ohm_m2": 12.3, "lowest_plasma_frequency_eV": 5.37, "highest_plasma_frequency_eV": 6.4, "resistivity_times_mean_free_path_along_best_axis_1e-16_ohm_m2": 11.3, "resistivity_times_mean_free_path_along_worst_axis_1e-16_ohm_m2": 14.7}, "structure": {"cell": {"a": 4.216, "c": 7.998}, "sites": [["Li", "1a", 0, 0, 0], ["Li", "2d", "1/3", "2/3", 0.4472], ["Pd", "2c", 0, 0, 0.3197], ["Pd", "2d", "1/3", "2/3", 0.1083], ["Ga", "2d", "1/3", "2/3", 0.7822]], "relaxed_in": "r²SCAN", "starting_structure": "a calculated one from the Alexandria database"}, "ground_state": {"method": "r²SCAN", "program": "dft", "energy_above_hull_meV_per_atom": 5, "magnetic_order": "none"}, "notes_on_the_results": {"notes": ["The plasma frequency is 6.40 eV in the ab plane and 5.37 along c, with a root mean square of 6.08. On their own k-mesh, these sums have 0.25 states per eV and atom at the Fermi level.", "The resistivity times λ is 11.3 × 10⁻¹⁶ Ω m² in the ab plane and 14.7 along c, with a harmonic mean of 12.3."]}, "run_times": {"this_property": ["r²SCAN single point with band energies (9 atoms, 450 k-points, bands at 84 k-points): 15 s on 4 vCPUs (Intel Xeon).", "r²SCAN single point with band energies, 6 runs (9 atoms, 450 k-points): from 11 s (bands at 202 k-points) to 22 s (bands at 1,429 k-points) on 16 vCPUs (Intel Xeon), summing to 91 s.", "BoltzTraP2, band interpolation and Boltzmann transport, 4 runs (9 atoms, 5 bands): from 8 s (564 irreducible k-points) to 16 s (1,429 irreducible k-points) on 4 vCPUs (AMD EPYC), summing to 50 s.", "Together these used 29 vCPU-minutes."]}}